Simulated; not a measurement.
{"formula": "Ni3(PO4)2·8H2O", "space_group": "C2/m", "property": "a calculation that gave no result", "of": {"calculation": "magnetocrystalline anisotropy", "settings": {"functional": "r2SCAN", "self-consistent": false}}, "method": {"name": "magnetocrystalline anisotropy, for the crystal as relaxed in r²SCAN+U+rVV10 (U = 2.4 eV on Ni)", "program": "dft"}, "notes": ["The remaining notes are on the crystal's structure and ground state.", "In our tests on oxides of divalent Mn or Ni, the gap in r²SCAN with a U was mostly too narrow, by up to 1.8 eV.", "r²SCAN+U+rVV10 can choose the wrong magnetic order, or give one to a crystal that really has none."], "structure": {"cell": {"a": 9.88, "b": 12.878, "c": 4.61, "beta": 104.67}, "sites": [["Ni", "2a", 0, 0, 0], ["Ni", "4g", 0, 0.3871, 0], ["H", "8j", 0.0365, 0.2162, 0.2765], ["H", "8j", 0.1248, 0.0824, 0.6389], ["H", "8j", 0.1287, 0.3018, 0.4839], ["H", "8j", 0.1887, 0.1298, 0.9592], ["P", "4i", 0.3141, 0, 0.3841], ["O", "4i", 0.1557, 0, 0.3818], ["O", "4i", 0.3967, 0, 0.7154], ["O", "8j", 0.0985, 0.1166, 0.8102], ["O", "8j", 0.1031, 0.2727, 0.2798], ["O", "8j", 0.1572, 0.3995, 0.7724]], "relaxed_in": "r²SCAN+U+rVV10 (U = 2.4 eV on Ni)", "starting_structure": "a measured one from the Crystallography Open Database"}, "ground_state": {"method": "r²SCAN+U+rVV10", "program": "dft", "energy_above_hull_meV_per_atom": 0, "magnetic_order": "antiferromagnetic"}, "notes_on_the_results": {"notes": ["The anisotropy is not settled, since the spins' response to spin–orbit coupling comes out unstable. An unstable response may be the method's fault, or the calculated collinear order may be no minimum."]}, "run_times": {"this_calculation": ["r²SCAN single point with force-theorem magnetic anisotropy, stopped by an error, 3 runs (74 atoms, 18 k-points, spin-polarised): 80 s to 2.4 min each on 16 vCPUs (AMD EPYC), summing to 5.3 min."]}}